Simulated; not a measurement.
{"formula": "Sr2FeNbO6", "space_group": "P2_1/c", "property": "dielectric response", "method": {"name": "r²SCAN+U (U = 2.5 eV on Fe) finite displacements for the vibrations and the Born charges, by forces and Berry phases, and HSE06 perturbation theory for the electronic permittivity, at 0 K, in its magnetic order", "program": "dft", "known_error": "In our tests of this method on magnetic insulators in which HSE06 gave a value, most of them with a U, the electronic permittivity was typically 5% from the measured one (12 crystals, whose mean errors reached 10%), and the static one typically 7% (15, many measured at room temperature, whose mean errors reached 21%)."}, "notes": ["Perturbation theory here doesn't take r²SCAN with spin, so the electronic permittivity is HSE06's, on the same structure.", "The indices and the reflectance, at normal incidence, hold well below the gap and above the vibrations, and the polarisability is by Clausius and Mossotti's relation. A single permittivity is a mean over directions, and the single index and the reflectance follow from the mean electronic permittivity. The principal indices are listed lowest first, and the birefringence is their spread.", "Tensors have x along a and y in the plane of a and b, and a Born tensor is that of the atom at its site's listed position, with a row for each direction of the field. An element's sites are numbered in the structure's order.", "The listed frequencies are harmonic, at Γ and transverse, with each degenerate set given once. Stability away from Γ wasn't calculated.", "The remaining notes are on the crystal's structure and ground state.", "In our tests on oxides, the gap in r²SCAN with a U missed measured ones by 0.5 eV on average, and was about as often too wide as too narrow.", "r²SCAN+U can choose the wrong magnetic order, or give one to a crystal that really has none."], "structure": {"cell": {"a": 5.633, "b": 5.612, "c": 9.724, "beta": 125.4}, "sites": [["Sr", "4e", 0.2472, 0.0096, 0.7497], ["Fe", "2a", 0, 0, 0], ["Nb", "2d", 0.5, 0, 0.5], ["O", "4e", 0.2128, 0.2334, 0.4747], ["O", "4e", 0.2415, 0.7374, 0.4746], ["O", "4e", 0.3012, 0.0036, 0.2523]], "relaxed_in": "r²SCAN+U (U = 2.5 eV on Fe)", "starting_structure": "a calculated one from the Alexandria database"}, "values": {"static_permittivity": 46.4, "electronic_permittivity": 4.76, "ionic_permittivity": 41.6, "refractive_index": 2.18, "principal_refractive_indices": [2.178, 2.182, 2.188], "birefringence": 0.009, "reflectance_below_the_gap": 0.138, "electronic_polarisability_Å3_per_formula_unit": 16.6, "static_permittivity_tensor": [[40.1, 0, 1.4], [0, 51.9, 0], [1.4, 0, 47.1]], "electronic_permittivity_tensor": [[4.78, 0, 0.01], [0, 4.75, 0], [0.01, 0, 4.76]], "born_charges_e": [{"site": "Sr", "mean": 2.51, "tensor": [[2.56, 0.07, 0.04], [0.07, 2.5, 0.01], [-0.03, 0.02, 2.48]]}, {"site": "Fe", "mean": 4.83, "tensor": [[4.85, 0.15, -0.35], [-0.13, 4.81, 0.01], [0.34, 0.02, 4.84]]}, {"site": "Nb", "mean": 7.41, "tensor": [[7.43, 0.13, 0.34], [-0.11, 7.36, -0.03], [-0.24, -0.02, 7.45]]}, {"site": "O1", "mean": -2.88, "tensor": [[-3.44, 1.46, -0.1], [1.49, -3.29, 0.1], [-0.1, 0.06, -1.89]]}, {"site": "O2", "mean": -2.88, "tensor": [[-3.3, -1.46, -0.1], [-1.49, -3.45, -0.13], [-0.1, -0.11, -1.89]]}, {"site": "O3", "mean": -2.88, "tensor": [[-1.95, -0.01, 0.17], [0.03, -1.84, 0.02], [0.19, 0.02, -4.85]]}], "infrared_active_frequencies_cm-1": [93, 95, 108, 131, 137, 143, 147, 155, 160, 205, 206, 213, 223, 227, 230, 235, 247, 254, 276, 282, 299, 335, 340, 342, 392, 405, 450, 534, 541, 549, 550, 554, 564], "permittivity_that_each_adds": [0.03, 0.24, 1.01, 6.55, 3.25, 2.44, 0.21, 0.0, 2.07, 7.7, 6.66, 7.94, 0.13, 0.0, 0.07, 0.17, 0.26, 0.14, 0.19, 0.04, 0.02, 0.1, 0.24, 0.29, 0.0, 0.0, 0.0, 0.0, 0.0, 0.04, 0.6, 0.62, 0.57], "other_optical_frequencies_cm-1": [48, 58, 73, 113, 117, 136, 136, 153, 166, 183, 269, 295, 333, 355, 416, 425, 432, 456, 522, 524, 533, 731, 787, 817], "highest_polar_longitudinal_frequency_cm-1": 761}, "measured": ["Measured on SrFe0.5Nb0.5O3 (alloy): static permittivity 45 (ceramic, microwave frequency)."], "ground_state": {"method": "r²SCAN+U", "program": "dft", "energy_above_hull_meV_per_atom": 0, "magnetic_order": "antiferromagnetic"}, "notes_on_the_results": {"notes": ["Of the 41.6 that the ions add to the mean permittivity, 7.94 comes from the vibration at 213 cm⁻¹ (kinetic energy 46% O, 40% Fe and 13% Nb), 7.70 from that at 205 cm⁻¹ (43% Fe, 38% O and 16% Nb) and 6.66 from that at 206 cm⁻¹ (42% Fe, 36% O and 16% Nb). The lowest vibration that adds 0.1 or more is at 95 cm⁻¹ (80% Sr and 17% Nb), and adds 0.24. The polar vibrations' mean frequency, weighted by what each adds and taken over inverse squares, is 171 cm⁻¹.", "The lowest optical vibration's kinetic energy is 60% O and 40% Sr, and the highest one's 100% O.", "The structure's symmetry forbids piezoelectricity.", "For comparison, the crystal was relaxed again and calculated wholly in PBEsol, with a U of 3.5 eV on Fe. Its volume there is 1.2% smaller. Its gap on the k-mesh is then 1.99 eV. That gives a mean electronic permittivity of 5.90 and a static one of 51.9, with the lowest vibration at 65 cm⁻¹. That relaxation, and any run in PBEsol with phonons or Berry phases, count in this record's times, but not in its values."]}, "run_times": {"this_property": ["r²SCAN+U finite-difference Γ-point phonons with their ground state (40 atoms, 32 k-points, spin-polarised): 19 min on 16 vCPUs (AMD EPYC).", "r²SCAN+U single point with Berry-phase polarisation, 31 runs (40 atoms, 45 k-points, spin-polarised): 27 s to 2.2 min each on 16 vCPUs, summing to 37 min.", "HSE06 single point (40 atoms, 12 k-points, spin-polarised): 55 s on 16 vCPUs (AMD EPYC).", "HSE06 DFPT permittivity and Born charges with their ground state (40 atoms, 12 k-points, further k-points of its own for the field's response, spin-polarised): 24 min on 32 vCPUs (Intel Xeon).", "PBEsol+U single point (40 atoms, 16 k-points, spin-polarised): 33 s on 4 vCPUs (AMD EPYC).", "PBEsol+U single point (40 atoms, 80 k-points, spin-polarised): 28 s on 16 vCPUs (AMD EPYC).", "PBEsol+U relaxation (40 atoms, 16 k-points, spin-polarised, 7 steps): 36 s on 16 vCPUs (AMD EPYC).", "PBEsol+U single point with band energies, 4 runs (40 atoms, 80 k-points, spin-polarised): from 37 s (bands at 10 k-points) to 79 s (bands at 73 k-points) on 16 vCPUs (AMD EPYC), summing to 3.3 min.", "PBEsol+U DFPT Γ-point phonons, permittivity and Born charges with their ground state (40 atoms, 32 k-points, further k-points of its own for the field's response, spin-polarised): 5.2 min on 16 vCPUs (AMD EPYC).", "Together these used 30 vCPU-hours."]}}